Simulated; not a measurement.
{"formula": "Na5VO4F2", "space_group": "Amm2", "property": "orbital make-up of the electronic states", "method": {"name": "r²SCAN, with Löwdin's projections of the states", "program": "our DFT code", "known_error": "In our tests on 61 crystals, our DFT code and VASP agreed within 0.05 eV on a centre and 1 point on a share nine times in ten, but another choice of orbitals often changes a share by 10 to 60% of itself, and typically moves a centre by 0.1 eV, or by 0.3 for an early metal's d and 0.7 for a metal's p."}, "notes": ["Our DFT code projects the states on free atoms' orbitals, made orthogonal by Löwdin's method, and our own script averages over energy, so counts and shares are approximate.", "A shell's centre is the mean energy of the middle 80% of its filled states, over all its element's atoms, and its marks are the means around their 10% and 90% points. Its count includes its share of the bonds, so a formally empty shell has one too.", "What a shell has below the lowest energy that is counted, as in the 2s bands of N, O and F, is left out, so its count can be short.", "Energies are from the valence-band top, and states are counted down to −12 eV. A shell may have gaps between its marks, so its centre is a mean and needn't be a level. Weight in a distant band can pull a mark far out, and the centre too.", "The shares of the highest filled and the lowest empty state are means over any states that are degenerate with them. Those within 0.3 eV can differ, since a flatter band nearby can outweigh that state.", "The rest of the states lies in shells that aren't named, such as most elements' outer s, or in no orbital, as between the atoms. Most metals' empty p shells aren't projected on, so their neighbours' counts and shares take in part of that weight.", "The remaining notes are on the crystal's structure and ground state.", "In a chromate or an alkali metal's vanadate, the gap in r²SCAN can be too wide, as four were by 15 to 23% in our tests."], "values": {"filled_shells": {"V 3d": {"electrons_per_atom": 3.0, "centre_eV": -2.57, "lower_mark_eV": -3.0, "upper_mark_eV": -2.1}, "O 2p": {"electrons_per_atom": 5.0, "centre_eV": -1.45, "lower_mark_eV": -2.8, "upper_mark_eV": -0.2}, "F 2p": {"electrons_per_atom": 5.8, "centre_eV": -2.23, "lower_mark_eV": -2.8, "upper_mark_eV": -1.6}}, "shares_within_0.3_eV_of_the_valence_band_top_percent": {"O 2p": 98, "F 2p": 1, "the rest": 2}, "shares_within_0.3_eV_of_the_conduction_band_bottom_percent": {"V 3d": 68, "O 2p": 26, "the rest": 6}, "shares_of_the_highest_filled_state_percent": {"O 2p": 99, "the rest": 1}, "shares_of_the_lowest_empty_state_percent": {"V 3d": 70, "O 2p": 21, "the rest": 10}}, "structure": {"cell": {"a": 6.581, "b": 9.072, "c": 5.454}, "sites": [["Na", "2a", 0, 0, 0], ["Na", "8f", 0.2538, 0.1882, 0.498], ["V", "2b", 0.5, 0, 0.0177], ["O", "4c", 0.2904, 0, 0.2047], ["O", "4e", 0.5, 0.1528, 0.8313], ["F", "4d", 0, 0.1963, 0.7677]], "relaxed_in": "r²SCAN", "starting_structure": "a calculated one from the Alexandria database"}, "ground_state": {"method": "r²SCAN", "program": "our DFT code", "energy_above_hull_meV_per_atom": 25, "magnetic_order": "none"}, "run_times": {"this_property": ["Our DFT code, r²SCAN single point with density of states (12 atoms, 144 k-points, 1,296-point k-mesh for the density of states): 31 s on 16 vCPUs (Intel Xeon)."]}}